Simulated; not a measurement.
{"step": "Al(N(CH3)2)2(iPr-amd)* → Al(N(CH3)2)2* + iPr-amd*", "abbreviations": {"iPr-amd": "N,N'-diisopropylacetamidinate, C8H17N2"}, "face": "θ-CuAl₂(001)", "about": "Part of a network of reactions for the thermal atomic layer deposition of CuAl2 on itself. The slab was cut from the crystal at rev-vdW-DF2's lattice (a = 6.044, c = 4.870 Å), and is 7.1 Å thick, with its lowest 55% of atoms held and Al outermost. In rev-vdW-DF2 it had the lowest surface energy of 29 endings of 9 low-index faces that aren't polar, each in its smallest cell, at chemical potentials midway between those of the film's equilibria with its two neighbouring solids. In rev-vdW-DF2's tests of this slab with Cl, CO and an adatom, a finer k-mesh than the energies' moved an energy of adsorption by up to 0.07 eV (5.8%), a wider cell (where the site was the same) by 0.02 eV (1.8%), and more held layers by 0.10 eV (8.0%), where the percentages are of those energies' mean size. The film is taken to be this form of the crystal, though it may grow in another, or be amorphous.", "method": "Plane-wave PAW DFT in our DFT code. rev-vdW-DF2 made the structures and vibrations, from starts that learned potentials proposed, and r²SCAN+rVV10, optB88-vdW and RPBE are single points on those structures. optB88-vdW is close kin to rev-vdW-DF2, so their agreement shows little, and RPBE has no dispersion, so it binds large fragments too weakly. A star marks what is adsorbed. Each fragment is alone in its cell on a clean face, where a film that grows is crowded and rough. Energies are electronic, with no zero-point energy unless they say so. The slab is Al80Cu30, with its lowest 60 atoms held, in a cell of 1.83 nm² by 30 Å, with a dipole correction. Its k-mesh is 2×2 shifted for structures and 3×3 for energies, which are extrapolated from a Gaussian smearing of 0.2 eV. Each energy had a search for lower electronic states. rev-vdW-DF2's also tested for a magnet, and the other methods have spin only where it found one. Wavenumbers are with the slab held still, so by the reduced mass the stretch of a bond to one of its atoms is too low, by up to about half where that atom is much the lighter. Reactants and products are each at their lowest found, and apart, from runs that aren't among those timed here. Free molecules and solids were relaxed in rev-vdW-DF2 too, in cells and meshes of their own, and each method has one cutoff for them and the slab. Atoms count as bonded within 1.22 times the sum of their covalent radii plus 0.1 Å, and hollows of different stacking aren't told apart.", "search": "The learned potential PET-MAD began 64 scans, and refined the lowest. Another learned potential climbed from 32 copies of the lowest tops. DFT tried 2 of the lowest paths, and a lower one may exist. Moves between sites and conformers are taken to be faster than the step. One calculator jumped between all these structures, which is the likely cause of any warning on its trajectory's energy.", "known_errors": ["Against 15 barriers of small molecules on Ru, Rh, Ir and NiAl, derived from measurements (three are those of functionals that match molecular beams, one of them RPBE), the mean absolute error was 0.41 eV (46% of the mean size) in rev-vdW-DF2, 0.50 (55%) in r²SCAN+rVV10, 0.35 (39%) in optB88-vdW and 0.16 (18%) in RPBE. On average rev-vdW-DF2 put the 7 from the gas 0.56 eV (77%) too low, the 5 splittings on the surface 0.29 eV (31%) too low and the 3 recombinations 0.28 eV (22%) too high. In rev-vdW-DF2, 29 differences between them of over 0.2 eV (0.87 on average) were 58% off, and 86% had the right sign. So rev-vdW-DF2 missed our pass mark (0.2 eV and 25%, with differences under 50% off and 85% right in sign). RPBE met it. Trends between faces are barely tested. No measured case had a halogen, a precursor or a large ligand, or was on Mo or a silicide.", "In all 26 whole reactions that were checked against tabulated enthalpies (of metal halides, carbonyls and RuO₄), all four methods put the way from the gaseous precursor to the film too far uphill, by a mean 1.6 to 1.9 eV a molecule (47% to 57% of the mean size). Their spread doesn't show this error, and how it's shared among the steps is unknown.", "A random 162 steps were searched again on PET-MAD alone, about three times as hard and from another seed. In rev-vdW-DF2 its top was over 0.1 eV lower (about 14% of a typical barrier) in 24, and that much higher in 11. Only 10 of the lower ones were converged saddles that lead to the products, and those were at most 0.5 eV lower.", "As a test of the program alone, VASP made r²SCAN+rVV10 single points on the same structures for 1099 steps of smaller fragments without spin. Its barriers differed from our DFT code's by a mean 0.004 eV (0.6% of their mean size), and by at most 0.03."], "outcome": "The top is a saddle that was converged on DFT's forces, with a negative curvature along its mode. DFT relaxations from its two sides gave the structures before and after it. Those could stop at 0.05 eV/Å, so either may be a shelf and no true minimum. It's the highest point of a path of several stages, not all of which DFT followed.", "reaction_energy_eV": {"rev-vdW-DF2": -0.29, "r²SCAN+rVV10": -0.08, "optB88-vdW": -0.34, "RPBE": -0.38, "range": "0.30 eV, 110% of their mean size (0.26 eV without RPBE)", "signs": "agree"}, "in_rev-vdW-DF2": {"apart": {"Al(N(CH3)2)2(iPr-amd)*": "Al to 2 Al; N to 1 Al (×2)", "Al(N(CH3)2)2*": "Al to 4 Al; N to 1 Al (×2)", "iPr-amd*": "N to 1 Al (×2)"}, "along_the_path": {"before": {"eV_against_the_top_on_the_structures_mesh": -0.41, "parting_Al1–N18_Å": 2.02, "bonded": "Al to 2 Al and 1 Cu; N to 1 Al (×2)"}, "top": {"eV_against_the_top_on_the_structures_mesh": 0.0, "parting_Al1–N18_Å": 2.91, "bonded": "Al to 3 Al and 1 Cu; N to 1 Al (×2)"}, "after": {"eV_against_the_top_on_the_structures_mesh": -1.12, "parting_Al1–N18_Å": 3.69, "bonded": "Al to 4 Al and 1 Cu; N to 1 Al (×3)"}}, "at_the_top": {"bonds_to_the_slab_Å": {"Al1–Cu(s)": [2.51], "Al1–Al(s)": [2.81, 2.84, 3.04], "N18–Al(s)": [1.92], "N33–Al(s)": [2.05]}, "own_bonds_Å": {"C2–C6": 1.52, "C6–N7": 1.28, "N7–C8": 1.46, "C8–C10": 1.53, "C8–C14": 1.53, "C6–N18": 1.43, "N18–C19": 1.49, "C19–C21": 1.54, "C19–C25": 1.53, "Al1–N33": 1.96, "C29–N33": 1.48, "N33–C34": 1.49, "Al1–N42": 1.82, "C38–N42": 1.45, "N42–C43": 1.46}, "bader_charge_e": -0.82, "bader_charges_e": {"Al1": 1.78, "C2": -0.01, "C6": 0.99, "N7": -1.12, "C8": 0.36, "C10": 0.03, "C14": 0.01, "N18": -1.37, "C19": 0.34, "C21": 0.0, "C25": 0.03, "C29": 0.28, "N33": -1.51, "C34": 0.28, "C38": 0.34, "N42": -1.39, "C43": 0.35}, "work_function_eV": {"clean": 4.06, "with_it": 3.49}, "d_band_centre_of_the_bonded_atoms_when_clean_eV": -3.83, "largest_move_of_a_slab_atom_Å": 0.86, "wavenumbers_cm-1": "51i 25 39 55 60 64 74 92 100 108 120 129 142 146 159 167 174 187 192 197 212 222 233 234 240 253 264 266 268 277 291 293 313 339 362 363 398 404 434 456 467 497 506 527 565 607 664 780 801 855 880 886 900 905 916 928 947 958 997 1007 1012 1044 1070 1073 1077 1088 1100 1108 1113 1124 1128 1130 1141 1147 1183 1202 1238 1263 1295 1322 1334 1336 1339 1348 1358 1359 1383 1386 1394 1399 1406 1410 1413 1417 1421 1423 1425 1425 1428 1435 1438 1438 1440 1442 1450 1453 1456 1466 1612 2837 2854 2869 2879 2882 2884 2889 2903 2915 2919 2931 2934 2938 2944 2949 2961 2969 2980 2994 2996 2997 3001 3008 3010 3010 3013 3032 3033 3059"}}, "notes": ["Whatever has over nine atoms other than H is in a wider cell than the rest. Each energy is taken against its own cell's clean slab.", "No barrier was sought between the gas and its adsorbed state."], "notes_on_the_results": {"doubts": ["The top moves an atom of the slab by 0.86 Å, so it doesn't simply lie on the face as that was cut."]}, "run_times": ["a search for a fragment's poses with the learned potential PET-MAD (156 atoms): 1,276 s on 16 vCPUs (AMD EPYC).", "a search for a step's saddles with the learned potential PET-MAD (156 atoms): 7,933 s on 16 vCPUs (Intel Xeon).", "rev-vdW-DF2 search for a saddle and its ends in our DFT code, with the learned potential PET-MAD choosing the steps (156 atoms): 7,511 s on 16 vCPUs (AMD EPYC).", "rev-vdW-DF2 relaxation of a slab in our DFT code (110 atoms): 31 s on 16 vCPUs (AMD EPYC).", "rev-vdW-DF2 single point on a slab in our DFT code, with a search for lower electronic states, 3 runs (110 to 156 atoms): 38 to 943 s each on 16 vCPUs (AMD EPYC, Intel Xeon).", "r²SCAN+rVV10 single point on a slab in our DFT code, with a search for lower electronic states, 2 runs (110 to 156 atoms): 183 to 277 s each on 16 vCPUs (AMD EPYC).", "optB88-vdW single point on a slab in our DFT code, with a search for lower electronic states, 2 runs (110 to 156 atoms): 64 to 117 s each on 16 vCPUs (AMD EPYC).", "RPBE single point on a slab in our DFT code, with a search for lower electronic states, 2 runs (110 to 156 atoms): 83 to 330 s each on 16 vCPUs (Intel Xeon).", "searches for saddles and their ends with a learned potential, and not DFT (156 atoms): 54 s on one shared H100.", "rev-vdW-DF2 force constants of an adsorbate by finite differences in our DFT code, 8 runs (156 atoms): 951 to 3,964 s each on 16 vCPUs (AMD EPYC, Intel Xeon)."]}